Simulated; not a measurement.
{"formula": "Ba3Pt4Zn4", "space_group": "I-43m", "property": "optical response and colour of a metal", "method": {"name": "r²SCAN", "program": "dft", "known_error": "In our tests on 21 metals, its reflectance near 633 nm missed the measured one by 4 percentage points in the median, but by 19 to 28 in copper, TiN and AuAl₂, and in an earlier test by 38 in VN."}, "notes": ["The spectrum is that of independent particles, without local fields or spin–orbit coupling. The free electrons' damping isn't calculated, but taken as 0.1 eV. The transitions between bands are smeared by 0.1 eV, and their lifetimes, which would smooth peaks and dips, are left out.", "A reflectance is a flat surface's at normal incidence, and the colour is that of its mirror reflection in daylight. They and ε are means over polarisations. The film is free-standing and has that mean ε, and the sunlight is AM1.5G. The sphere is far smaller than the wavelength, and a value for a range is a mean over photon energy. The dip is the lowest clear local minimum from 390 to 750 nm, and its place is only rough.", "The lowest plasmon is taken as the first energy at which ε₁ rises through zero with an ε₂ under 2, or under 5 if that zero is sharp. The strongest peak of energy loss can lie far higher. Over 8 eV ε₁ often grazes zero, so the plasmon can be many eV wide, and another zero could have counted. Its energy hasn't been tested against measurement."], "values": {"unscreened_plasma_energy_of_free_electrons_eV": 3.95, "lowest_plasmon_eV": 9.23, "interband_onset_eV": null, "reflectance_percent": {"450 nm": 48, "550 nm": 53, "633 nm": 45, "650 nm": 43}, "permittivity_at_633_nm": {"ε1": 8.8, "ε2": 16}, "dip_in_reflectance": {"wavelength_nm": 720, "reflectance_percent": 40}, "interband_ε2": {"0.5 eV": 23, "0.75 eV": 26, "1 eV": 24, "1.25 eV": 14, "1.5 eV": 11, "2 eV": 18, "3 eV": 13, "5 eV": 4.1}, "colour_CIELAB": {"L*": 76, "a*": -3, "b*": 2, "C*": 4}, "sunlight_absorbed_by_an_opaque_piece_percent": 48, "daylight_through_a_10_nm_film_percent": 25, "absorption_of_a_small_sphere_in_water_um2_per_um3": {"400 to 700 nm": 16, "700 to 1350 nm": 8.7}, "mean_interband_ε2_from_800_to_2500_nm": 20}, "structure": {"cell": {"a": 7.956}, "sites": [["Ba", "6b", 0, 0.5, 0.5], ["Pt", "8c", 0.1952, 0.1952, 0.1952], ["Zn", "8c", 0.3786, 0.3786, 0.3786]], "relaxed_in": "r²SCAN", "starting_structure": "a calculated one from the Alexandria database"}, "ground_state": {"method": "r²SCAN", "program": "dft", "energy_above_hull_meV_per_atom": 36, "magnetic_order": "none"}, "notes_on_the_results": {"notes": ["The mean ε₁ first rises through zero at 1.42 eV, but with an ε₂ of 11 that is too damped to count as a plasmon. The lowest zero that is sharp, or has little loss, is the plasmon at 9.23 eV.", "Up to 8 eV, the mean ε₂ of the transitions between bands has local peaks of 32 at 0.9 eV and 20 at 2.2 eV. It is already over 1 at 0.3 eV, the lowest energy that is looked at, so no onset is given. A clear window, in which it stays under 1 just above the plasmon, is looked for only where the plasmon lies under 5 eV.", "Between 0.5 and 5 eV, a small sphere of it in water absorbs with its most prominent peak at 4.64 eV, where its cross-section for each volume is 104 μm² per μm³ and ε is −2.1 + 4.3i. The sphere's plasmon needs ε₁ near −3.5 and a small ε₂."]}, "run_times": {"this_property": ["r²SCAN single point with independent-particle optics (11 atoms, 7×7×7 k-mesh, 183 bands, k·p interpolation between the k-points): 87 s on 4 vCPUs (AMD EPYC)."]}}